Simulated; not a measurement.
{"material": "amorphous Hf₈₄Nb₁₆ oxide", "nominal_atomic_percent": {"Hf": 27.27, "Nb": 5.19, "O": 67.53}, "how_its_cells_were_made": "The learned potential PET-MAD-S 1.6 cooled 6 melts of about 101 atoms (starting temperature 4000 to 4400 K) at 88 to 96 K/ps, with its pressure corrected to DFT's, to 45% of their starting temperature, and then to 300 K in a few ps. VASP, in r²SCAN+rVV10 without spin, then relaxed each glass's atoms and volume at 0 K. Springs kept the hot anions from pairing. So fast a quench leaves more disorder than a real glass has, and the composition may really crystallise or unmix.", "cell": "Number 1 of 6. One cell's values scatter about the glass's.", "atoms_in_the_cell": {"Hf": 27, "Nb": 6, "O": 69}, "structure": {"method": "A learned potential's quench, last relaxed in r²SCAN+rVV10 by our DFT code.", "cubic_cell_side_angstrom": 10.786, "positions_angstrom": {"Hf": [[0.29, 3.19, 8.0], [0.64, 9.48, 3.14], [6.18, 8.18, 5.74], [5.35, 3.4, 10.01], [8.82, 1.51, 2.59], [3.83, 1.56, 2.2], [1.47, 5.62, 5.34], [9.49, 4.34, 4.23], [8.98, 6.29, 7.11], [3.98, 7.87, 3.35], [4.53, 4.76, 4.12], [7.36, 5.06, 1.49], [4.61, 9.56, 10.57], [6.49, 0.41, 7.88], [1.28, 8.34, 10.31], [3.34, 7.62, 7.14], [3.56, 3.53, 7.11], [6.5, 7.08, 9.52], [3.25, 10.67, 5.05], [2.76, 0.58, 8.38], [2.33, 3.25, 10.43], [8.48, 2.8, 10.15], [5.81, 1.77, 4.81], [0.54, 0.56, 0.48], [7.08, 3.71, 7.21], [4.1, 5.9, 0.66], [1.15, 2.3, 4.92]], "Nb": [[9.41, 9.24, 8.66], [0.58, 9.29, 6.29], [1.28, 5.9, 2.13], [7.25, 8.87, 1.69], [10.37, 5.64, 10.26], [8.98, 7.57, 3.95]], "O": [[0.7, 4.61, 3.61], [1.22, 9.5, 1.22], [2.79, 3.76, 5.13], [10.14, 9.0, 4.79], [3.17, 5.68, 6.63], [10.38, 5.34, 8.29], [1.99, 1.76, 1.12], [8.64, 4.8, 10.56], [8.01, 7.4, 5.73], [4.53, 7.49, 10.2], [4.93, 2.91, 3.32], [2.9, 7.26, 1.67], [10.06, 2.33, 4.17], [1.06, 10.73, 4.98], [5.38, 7.56, 7.56], [3.65, 4.73, 9.97], [5.36, 5.37, 2.26], [10.34, 5.52, 1.47], [10.16, 6.22, 5.19], [8.51, 3.57, 2.55], [8.35, 4.55, 5.91], [10.63, 9.89, 9.97], [7.71, 10.63, 1.69], [3.7, 2.27, 8.99], [2.57, 10.04, 9.92], [6.45, 10.03, 6.31], [4.79, 0.33, 3.85], [8.04, 7.89, 8.41], [7.49, 7.04, 0.73], [1.35, 6.35, 0.05], [1.6, 1.85, 6.87], [4.77, 10.58, 8.78], [0.3, 3.8, 10.17], [1.17, 1.58, 9.39], [4.54, 0.14, 1.1], [9.17, 8.47, 2.27], [5.29, 8.51, 1.97], [5.26, 6.66, 4.57], [9.04, 2.98, 8.22], [10.15, 7.55, 9.88], [6.76, 2.23, 9.05], [6.92, 3.15, 0.61], [2.5, 1.45, 3.76], [2.63, 9.38, 3.48], [10.52, 0.35, 2.43], [2.04, 4.03, 8.31], [10.49, 10.44, 7.46], [5.59, 3.84, 5.58], [4.2, 2.83, 0.69], [7.21, 8.49, 3.71], [0.3, 3.94, 6.04], [6.57, 9.09, 10.44], [2.54, 4.59, 1.49], [9.55, 1.62, 0.49], [8.32, 5.9, 3.28], [4.14, 1.36, 6.36], [8.17, 10.62, 8.74], [2.48, 9.86, 6.94], [7.43, 5.52, 8.21], [10.22, 8.02, 7.28], [7.46, 1.34, 3.93], [2.13, 7.78, 8.62], [5.98, 5.33, 10.55], [6.94, 1.82, 6.54], [4.18, 8.76, 5.35], [5.24, 4.08, 8.02], [1.65, 7.65, 5.86], [0.52, 7.4, 3.13], [2.84, 6.07, 3.83]]}}, "density": {"method": "The volume that VASP's r²SCAN+rVV10 gave after the learned potential's quench.", "known_error": "It was 4% from the measured density (root mean square) in 45 oxide glasses and dense films.", "g_per_cm3": 8.58}, "thermal_conductivity": {"method": "Calculated by the harmonic theory of Allen and Feldman, in r²SCAN+rVV10 without spin, by our plane-wave PAW DFT code. That relaxed the cell's atoms again at its volume, to 0.003 eV/Å, and found its force constants by perturbation theory, at 500 eV and Γ. They were interpolated to 4×4×4 wavevectors, with the long-ranged forces of the Born charges. A mode's diffusivity sums its couplings to the others by the heat flux, and we gave that sum's delta function a Gaussian's standard deviation of 1.1 meV, which is four spacings of the lower half of the modes. The modes have Bose–Einstein statistics, and the structure is frozen at every temperature. Anharmonicity, the long free paths of sound waves, any electrons' heat and a film's interfaces are left out.", "known_error": "It usually reads low, and it failed its check on films. For about 55 bulk oxide glasses at room temperature, it gave a median 0.8 of the measured value, and 0.65 to 1.1 for eight in ten. About a quarter of those were measured as diffusivities, which we multiplied by our own heat capacities. For 19 oxide and nitride films the median was 0.8 too, but that range was 0.5 to 1.6, and it predicted the changes between one laboratory's films no better than assuming none. In–Zn and In–Ga–Zn oxides read 0.45 to 0.75, and no oxide of Hf or Zr could be checked. Other temperatures are nearly unchecked, and the cold values can be much lower still, as Si₃N₄'s was at 100 K.", "at_300_k_w_per_m_k": 0.872, "along_x_y_and_z_at_300_k_w_per_m_k": [0.874, 0.841, 0.902], "by_temperature_w_per_m_k": {"100 K": 0.423, "150 K": 0.588, "200 K": 0.713, "250 K": 0.806, "300 K": 0.872, "400 K": 0.956, "500 K": 1.0, "600 K": 1.03}}, "dielectric_response": {"method": "Perturbation theory in r²SCAN+rVV10 by our DFT code, on a shifted 2×2×2 mesh, with the ions' part from the harmonic modes at Γ. One soft mode can dominate that part in a cell.", "known_error": "These weren't themselves checked against measurements. In 356 oxide cells both constants were a median 2% above those of a method in VASP, whose static constant erred by about 25% against measured oxides. That one was 1.6 to 1.8 times too high for five of nine films with much La or Zr, and only 0.4 to 0.6 of the four highest measured constants, those of Nb₂O₅, SrTa₂O₆, LaLuO₃ and a bismuth borate.", "electronic_dielectric_constant": 4.57, "static_dielectric_constant": 20.9, "mean_born_charges_e": {"Hf": 5.09, "Nb": 5.9, "O": -2.5}}, "run_times": ["r²SCAN+rVV10 relaxation, perturbation theory with a field and Allen–Feldman sums in our DFT code (102 atoms): 835 s on 16 vCPUs (AMD EPYC)."]}